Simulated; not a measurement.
{"formula": "CsGdZnTe3", "space_group": "Cmcm", "property": "relaxed structure and ground state", "method": {"name": "vdW-DF3-opt2", "program": "VASP 6.6.1", "in_general": "The crystal is relaxed with density functional theory in VASP, a plane-wave PAW code, using vdW-DF3-opt2, a nonlocal van der Waals functional, with spin. DFT starts from a learned potential's guess (PET-MAD or PET-OMat) where that lies near the starting structure, and from the starting structure too where the guess goes far. A few collinear magnetic orders are tried wherever a moment survives, and the relaxation keeps the starting symmetry unless such an order lowers it. All this is at 0 K, for perfectly ordered crystals, without zero-point energy, spin–orbit coupling or a Hubbard U. VASP gives the energies, forces and stresses, and our own optimiser moves the atoms and the cell, with the stress corrected for the finite cutoff.", "caveats": ["Spin–orbit coupling, which is left out, may narrow this gap. In our tests on 257 tellurides, pooled over methods from PBE and r²SCAN to hybrids and G₀W₀, it took 0.2 eV off the gap in the median, and up to 0.6."]}, "structure": {"cell": {"a": 4.407, "b": 16.609, "c": 11.68}, "sites": [["Cs", "4c", 0, 0.2555, 0.25], ["Gd", "4a", 0, 0, 0], ["Zn", "4c", 0, 0.5407, 0.25], ["Te", "4c", 0, 0.9404, 0.25], ["Te", "8f", 0, 0.3745, 0.5573]], "relaxed_in": "vdW-DF3-opt2", "starting_structure": "a measured one from the Crystallography Open Database", "before_relaxation": {"space_group": "Cmcm", "cell": {"a": 4.416, "b": 16.715, "c": 11.699}, "sites": [["Cs", "4c", 0, 0.2562, 0.25], ["Gd", "4a", 0, 0, 0], ["Zn", "4c", 0, 0.54, 0.25], ["Te", "4c", 0, 0.9411, 0.25], ["Te", "8f", 0, 0.3762, 0.5584]]}}, "values": {"volume_Å3_per_atom": 35.62, "density_g_per_cm3": 5.74, "formation_energy_eV_per_atom": -1.121, "band_gap_eV": 0.89, "least_direct_gap_eV": 0.9, "magnetic_order": "antiferromagnetic", "net_spin_moment_μB_per_formula_unit": 0.0, "largest_atomic_spin_moment_μB": 6.89}, "measured": ["Measured at 153 K: a = 4.416 Å, b = 16.715 Å and c = 11.699 Å (Yao et al., Inorganic Chemistry, 2004; COD 4312032). The relaxed volume is 1.0% smaller. In the measured cell, the relaxed fractional coordinates put every atom within 0.04 Å of its measured place."], "notes_on_the_results": {"notes": ["Relaxed CsGdZnTe₃: space group Cmcm, 12 atoms in the primitive cell, 35.62 Å³ per atom, 5.74 g/cm³", "Neighbours: Cs has 8 Te (2 at 3.78, 4 at 3.82 and 2 at 4.10 Å). Gd has 6 Te (2 at 3.08 and 4 at 3.11 Å) [GdTe₆ octahedron]. Zn has 4 Te (2 at 2.65 and 2 at 2.76 Å) [ZnTe₄ tetrahedron, angles 106 to 116°]. Te1 has 2 Zn at 2.76 Å (106° apart), 2 Gd at 3.08 Å and 2 Cs at 3.78 Å. Te2 has 1 Zn at 2.65 Å, 2 Gd at 3.11 Å and 3 Cs (2 at 3.82 and 1 at 4.10 Å). The shortest Gd–Zn distance is 3.72 Å.", "Formation energy: −1.121 eV per atom, from bcc Cs (space group Im-3m), hcp Gd (space group P6_3/mmc, antiferromagnetic in vdW-DF3-opt2, unlike the real metal), hcp Zn (space group P6_3/mmc) and trigonal Te (space group P3_121).", "Magnetism: antiferromagnetic, with no net moment. Spins are opposed in all of the Gd–Gd pairs at 4.41 Å and in all at 5.84 Å. The spins form alternating (112) layers, 3.4 Å apart. The pairs that Te bridges at over 140° are Gd–Te–Gd at 5.84 Å (143°), all opposed. The moments within atomic spheres, whose radii are about 0.4 of each atom's shortest bond and so grow with it, are Gd ±6.89 μB.", "This is the lowest state found from nine collinear starts. On the structure relaxed from parallel spins, rougher runs with fewer k-points give the states these energies in meV per Gd, by the share of Gd–Gd pairs that are opposed: this order (all at 4.41 Å, all at 5.84 Å and half at 8.58 Å), −7.0; all at 4.41 Å, half at 5.84 Å and half at 8.58 Å, −5.4; all at 4.41 Å, none at 5.84 Å and half at 8.58 Å, −4.7; none at 4.41 Å, all at 5.84 Å and all at 8.58 Å, −2.8; parallel, 0. With each relaxed and with the full k-points, this state lies 5.6 meV per Gd below parallel spins. The list leaves out further states, from −2.7 up.", "Band gap (vdW-DF3-opt2): 0.89 eV, indirect. The least direct gap is 0.90 eV. That is in the zone of the magnetic cell, which is twice as large as the crystal's primitive cell and folds its bands. Spin–orbit coupling, which is left out, may narrow this gap. In our tests on 257 tellurides, pooled over methods from PBE and r²SCAN to hybrids and G₀W₀, it took 0.2 eV off the gap in the median, and up to 0.6."]}, "run_times": {"this_calculation": ["VASP, vdW-DF3-opt2 single point, 7 runs (12 atoms, spin-polarised): from 2.8 min (12 k-points, light settings) to 8.8 min (80 k-points) on 16 vCPUs, summing to 28 min.", "VASP, vdW-DF3-opt2 single point, 7 runs (24 atoms, spin-polarised, light settings): from 4.7 min (12 k-points) to 9.2 min (24 k-points) on 32 vCPUs (Intel Xeon), summing to 41 min.", "The learned potential PET-OMat, finite-difference Hessian to precondition DFT's relaxation, 4 runs: from 8 s (12 atoms) to 10 s (24 atoms) on 4 vCPUs, summing to 35 s.", "VASP, vdW-DF3-opt2 relaxation, 3 runs (12 atoms, spin-polarised): from 16 min (24 k-points, 5 steps) to 42 min (80 k-points, 5 steps) on 16 vCPUs (Intel Xeon), summing to 89 min.", "VASP, vdW-DF3-opt2 relaxation (24 atoms, 40 k-points, spin-polarised, 5 steps): 76 min on 32 vCPUs (AMD EPYC).", "VASP, vdW-DF3-opt2 single point with band energies (24 atoms, 40 k-points, bands at 122 k-points, spin-polarised): 80 min on 32 vCPUs (Intel Xeon).", "Together these used 137 vCPU-hours."]}}